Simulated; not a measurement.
{"formula": "GeRuSe", "space_group": "Pmn2_1", "property": "spontaneous polarisation and its reversal", "method": {"name": "r²SCAN, with a search for a non-polar structure from which the Berry phase could be followed, at 0 K", "program": "The DFT code, with our own scripts for that search", "known_error": "In our tests on eight crystals a second program repeated the reference's energy within about 4 meV per atom, but those references all had sound paths to their crystals, and lay less than 200 meV per atom above them."}, "notes": ["The reference was relaxed with its symmetry held, and is given with its own axes, origin and order of sites.", "The search went on to far references, which take a large shear, or a shift of over 1.2 Å for some atom or 0.56 Å as a root mean square.", "Of four far references that were found, DFT was given only the one that a learned potential, PET-OMat, chose after relaxing each itself. No value here is the potential's.", "References were sought only in the crystal's primitive cell. An antipolar order that needs a larger cell wasn't tried, and could lie far lower, even below the crystal."], "caution": "Some of these results are doubtful; see the notes after them.", "structure": {"cell": {"a": 3.025, "b": 5.504, "c": 6.245}, "sites": [["Ge", "2a", 0, 0.0681, 0], ["Ru", "2a", 0, 0.2595, 0.348], ["Se", "2a", 0, 0.4218, 0.728]], "relaxed_in": "r²SCAN", "starting_structure": "a calculated one from the Alexandria database"}, "values": {"spontaneous_polarisation_μC_per_cm2": null, "switching_barrier_upper_bound_meV_per_atom": null, "polar_well_depth_upper_bound_meV_per_atom": null, "ideal_switching_field_upper_bound_MV_per_cm": null, "reference_energy_above_the_crystal_meV_per_atom": 369, "reference_structure": {"space_group": "Pmma", "cell": {"a": 7.007, "b": 2.897, "c": 5.364}, "sites": [["Ge", "2a", 0, 0, 0], ["Ru", "2f", 0.25, 0.5, 0.2062], ["Se", "2e", 0.25, 0, 0.5723]]}}, "ground_state": {"method": "r²SCAN", "program": "dft", "energy_above_hull_meV_per_atom": 34, "magnetic_order": "none"}, "notes_on_the_results": {"notes": ["No polarisation or barrier is given. The reference is a non-polar structure halfway to the reversed crystal, but it has no gap, or one under 0.15 eV, in r²SCAN (whose gaps are usually too narrow). Each atom is taken straight to a nearby place of its kind in the reversed copy, so routes on which a group turns far, and most on which layers slide, aren't tried.", "The reference lies so high that it says little of how firmly the crystal is polar, and no depth is given for the polar well.", "A far one, in space group Cmcm, lies 622 meV per atom above the crystal. It gives no polarisation, since it has no gap, or one under 0.15 eV, in r²SCAN (whose gaps are usually too narrow).", "The remaining notes are on the crystal's structure and ground state.", "At its size, the gap in r²SCAN is typically 20 to 40% too narrow, by our tests, and can be under half the real one."]}, "run_times": {"this_property": ["r²SCAN relaxation, 2 runs (6 atoms): 28 s (192 k-points, 13 steps) and 29 s (168 k-points, 14 steps) on 4 vCPUs (AMD EPYC).", "r²SCAN relaxation, 4 runs (6 atoms): from 15 s (336 k-points, 7 steps) to 24 s (864 k-points, 7 steps) on 16 vCPUs (AMD EPYC), summing to 81 s.", "The learned potential PET-OMat, screening of polarisation-switching paths (6 atoms, 4 paths): 15 s on 4 vCPUs (AMD EPYC).", "Together these used 26 vCPU-minutes."]}}